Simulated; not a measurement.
{"material": "KTaO₃/KTa₀.₂₅Nb₀.₇₅O₃ on GdScO₃(001)", "family": "junctions of perovskite oxides", "design": {"substrate": "GdScO3", "face": "001", "first": "KTaO3", "second": "KTa0.25Nb0.75O3"}, "junction": "KTaO₃/KTa₀.₂₅Nb₀.₇₅O₃ on GdScO₃(001)", "structure": "perovskite", "substrate": "GdScO₃", "face": "(001)", "method": {"program": "dft", "version": "0.2.0 for most permittivities and relaxations of superlattices", "settings": "PAW at 520 eV. Each layer is relaxed in r²SCAN as a strained bulk crystal. Its band edges are those of a dielectric-dependent hybrid, which is PBE0 with its share of exact exchange set once to the inverse of the layer's electronic permittivity in r²SCAN. r²SCAN adds the shifts from a finer k-mesh and from spin–orbit coupling. The potentials at the atoms of an r²SCAN superlattice line up the two layers, whose middles are held while the interfaces relax, and the barriers are the mean of its two interfaces'."}, "check_against_measurements": {"summary": "The barrier for holes was compared with five measured junctions (Schafranek et al., 2011; Treske et al., 2015; Baniecki et al., 2017; Kim et al., 2019; Hoffmann et al., 2026), which are too few for a verdict. Two of the five are photoemission values that their authors think 0.3 and 0.4 eV too small, and two more junctions were left out since laboratories disagree. Its mean error was 0.58 eV in a value, more than the measured values' mean size of 0.34 eV, and 0.43 eV in a change between two junctions, which beats predicting no change (0.73 eV) only through one of the five. Two barriers calculated as 1.1 eV were measured as 0.16 and 0.30 eV, and one calculated as −0.54 eV as 0.15 eV. HSE06, which hadn't been chosen beforehand, did better on the same five, with 0.37 eV in a value and 0.16 eV in a change. The barrier for electrons did worse than predicting no change, with a mean error of 1.2 eV on six junctions, whose values were derived from valence offsets and gaps, or from tunnelling fits that their authors call underestimates (Kim et al., 2017 and 2019; Cho et al., 2021). Alloys and the gaps are unchecked.", "properties": {"barrier for holes": {"bar": "missed, with too few cases, an error in a change of 0.43 eV, against a bar of 0.35 and 0.73 for predicting no change, and an error in a value of 0.58 eV, against a bar of 0.17", "least_change_taken_as_resolved": "0.75 eV"}}, "failed": {"barrier for electrons": "an error in a change of 0.83 eV, against a bar of 0.13 and 0.27 for predicting no change"}}, "warnings": "An alloy is one small ordered cell, the interfaces are undoped, and the atoms don't vibrate. Whether a layer could be grown, or would relax its strain, separate or take another structure, is untested. Each bulk layer keeps a centre of inversion, so a ferroelectric is calculated unpolarised. The superlattice's free planes can polarise. In five junctions with a titanate, barring their moves in the plane changed the r²SCAN line-up by up to 0.05 eV. Relaxed in the DFT code's r²SCAN, eleven alloys' lattice constants lay from 0.1% below to 0.8% above the interpolated ones, so an alloy's strains can be out by that much. Two B cations in equal amounts are in rock-salt order, whose gap may be far from a random alloy's. The layers share an AO plane at one interface and a BO₂ plane at the other, and the barriers are the mean of the two. Those planes leave no charge even where the cations' valences differ, so any electron gas is left out.", "definitions": "The barrier for electrons is the second layer's conduction edge less the first's, and that for holes is the first's valence edge less the second's. Of the four methods, the last is the result, and the only one that the check against measurements speaks of. The substrate only sets the lattice in the plane. Strain is positive under tension, against a lattice that in an alloy is interpolated linearly between calculated ones.", "barriers_from_the_first_layer_into_the_second_eV": {"r²SCAN": {"electrons": -0.604, "holes": -0.021}, "HSE06": {"electrons": -0.672, "holes": -0.019}, "dielectric-dependent hybrid": {"electrons": -0.717, "holes": -0.146}, "that hybrid with spin–orbit coupling": {"electrons": -0.591, "holes": -0.151}}, "calculated_alignment": "straddling (type I)", "layers": [{"material": "KTaO₃", "is_an_ordered_model_of_an_alloy": false, "strains_along_the_cell_vectors_in_the_plane_percent": [-0.74, -0.74], "principal_strains_in_the_plane_percent": [-0.74, -0.74], "strain_along_the_growth_percent": 0.27, "mean_bonds_A": {"Ta–O": 1.987}, "mean_B_O_B_angles_degrees": {"in the plane": 179.9, "across the plane": 179.9}, "electronic_permittivity_r2scan": 4.89, "share_of_exact_exchange": 0.204, "orbitals_of_the_edges_r2scan": {"valence": {"O 2p": 1.0}, "conduction": {"Ta 5d": 1.0}}, "gap_eV": {"r²SCAN": 2.647, "HSE06": 3.602, "dielectric-dependent hybrid": 3.945, "that hybrid with spin–orbit coupling": 3.798}, "structure_before_relaxing_A": {"symbols": ["O", "O", "O", "O", "O", "O", "O", "O", "O", "O", "O", "O", "Ta", "Ta", "Ta", "Ta", "K", "K", "K", "K"], "cell": [[5.601, 0.0, 0.0], [0.0, 5.601, 0.0], [0.0, 0.0, 8.01585]], "positions": [[1.260225, 1.540275, -0.200406], [4.060725, 1.260225, 0.200406], [1.540275, 4.340775, -0.200406], [4.340775, 4.060725, 0.200406], [0.280036, 0.0, 2.003962], [2.520464, 2.8005, 2.003962], [1.260225, 1.540275, 4.208331], [4.060725, 1.260225, 3.807518], [1.540275, 4.340775, 4.208331], [4.340775, 4.060725, 3.807518], [-0.280036, 0.0, 6.011887], [3.080536, 2.8005, 6.011887], [0.0, 0.0, 0.0], [2.8005, 2.8005, 0.0], [0.0, 0.0, 4.007925], [2.8005, 2.8005, 4.007925], [2.8005, 0.0, 2.003962], [0.0, 2.8005, 2.003962], [2.8005, 0.0, 6.011887], [0.0, 2.8005, 6.011887]]}, "structure_after_relaxing_A": {"symbols": ["O", "O", "O", "O", "O", "O", "O", "O", "O", "O", "O", "O", "Ta", "Ta", "Ta", "Ta", "K", "K", "K", "K"], "cell": [[5.601, 0.0, 0.0], [0.0, 5.601, 0.0], [0.0, 0.0, 8.001545]], "positions": [[1.399723, 1.40077, 8.000824], [4.200223, 1.39973, 0.000721], [1.400777, 4.20127, 8.000824], [4.201277, 4.20023, 0.000721], [0.00093, 0.000111, 2.000386], [2.79957, 2.800611, 2.000386], [1.399723, 1.40077, 4.001493], [4.200223, 1.39973, 4.000052], [1.400777, 4.20127, 4.001493], [4.201277, 4.20023, 4.000052], [5.60007, -0.000111, 6.001159], [2.80143, 2.800389, 6.001159], [0.0, 0.0, 0.0], [2.8005, 2.8005, 0.0], [0.0, 0.0, 4.000772], [2.8005, 2.8005, 4.000772], [2.80058, -1e-06, 2.000386], [-8e-05, 2.800499, 2.000386], [2.80042, 1e-06, 6.001159], [8e-05, 2.800501, 6.001159]]}}, {"material": "KTa₀.₂₅Nb₀.₇₅O₃", "is_an_ordered_model_of_an_alloy": true, "strains_along_the_cell_vectors_in_the_plane_percent": [-0.85, -0.85], "principal_strains_in_the_plane_percent": [-0.85, -0.85], "strain_along_the_growth_percent": 0.34, "mean_bonds_A": {"Ta–O": 1.987, "Nb–O": 1.989}, "mean_B_O_B_angles_degrees": {"in the plane": 180.0, "across the plane": 180.0}, "electronic_permittivity_r2scan": 5.48, "share_of_exact_exchange": 0.182, "orbitals_of_the_edges_r2scan": {"valence": {"O 2p": 1.0}, "conduction": {"Ta 5d": 0.014, "Nb 4d": 0.986}}, "gap_eV": {"r²SCAN": 2.022, "HSE06": 2.911, "dielectric-dependent hybrid": 3.081, "that hybrid with spin–orbit coupling": 3.056}, "structure_before_relaxing_A": {"symbols": ["O", "O", "O", "O", "O", "O", "O", "O", "O", "O", "O", "O", "Ta", "Nb", "Nb", "Nb", "K", "K", "K", "K"], "cell": [[5.601, 0.0, 0.0], [0.0, 5.601, 0.0], [0.0, 0.0, 8.030009]], "positions": [[1.260225, 1.540275, -0.200748], [4.060725, 1.260225, 0.200748], [1.540275, 4.340775, -0.200748], [4.340775, 4.060725, 0.200748], [0.280054, 0.0, 2.007502], [2.520446, 2.8005, 2.007502], [1.260225, 1.540275, 4.215752], [4.060725, 1.260225, 3.814257], [1.540275, 4.340775, 4.215752], [4.340775, 4.060725, 3.814257], [-0.280054, 0.0, 6.022507], [3.080554, 2.8005, 6.022507], [0.0, 0.0, 0.0], [2.8005, 2.8005, 0.0], [0.0, 0.0, 4.015004], [2.8005, 2.8005, 4.015004], [2.8005, 0.0, 2.007502], [0.0, 2.8005, 2.007502], [2.8005, 0.0, 6.022507], [0.0, 2.8005, 6.022507]]}, "structure_after_relaxing_A": {"symbols": ["O", "O", "O", "O", "O", "O", "O", "O", "O", "O", "O", "O", "Ta", "Nb", "Nb", "Nb", "K", "K", "K", "K"], "cell": [[5.601, 0.0, 0.0], [0.0, 5.601, 0.0], [3e-06, 4e-06, 8.016198]], "positions": [[1.39972, 1.399782, 8.016167], [4.201225, 1.399721, 3.6e-05], [1.399777, 4.201283, 8.016163], [4.201283, 4.201222, 3.1e-05], [4.3e-05, -6e-06, 2.0014], [2.80047, 2.800487, 2.00487], [1.399841, 1.399918, 4.008131], [4.201085, 1.399828, 4.008063], [1.399918, 4.201176, 4.008135], [4.201162, 4.201086, 4.008067], [5.60096, 1e-05, 6.014798], [2.800532, 2.800517, 6.011328], [-0.0, 0.0, 0.0], [2.8005, 2.8005, 0.0], [1e-06, 2e-06, 4.008099], [2.800501, 2.800502, 4.008099], [2.800499, -8e-06, 2.007169], [1.4e-05, 2.800501, 2.007179], [2.800504, 1.2e-05, 6.009029], [-1.1e-05, 2.800503, 6.00902]]}}], "superlattice": {"thicknesses_A": {"KTa₀.₂₅Nb₀.₇₅O₃": 22.0, "KTaO₃": 26.0}, "atoms_held": [1, 3, 6, 8, 11, 14, 17, 20, 23, 26, 29, 31, 34, 36, 39, 42, 45, 48, 51, 53, 56, 59, 63, 66, 70, 73, 76, 79, 82, 85, 89, 92, 95, 98, 102, 105, 108, 111, 115, 118], "structure_before_relaxing_A": {"symbols": ["O", "O", "O", "O", "O", "O", "O", "O", "O", "O", "O", "O", "O", "O", "O", "O", "O", "O", "O", "O", "O", "O", "O", "O", "O", "O", "O", "O", "O", "O", "O", "O", "O", "Ta", "Ta", "Ta", "Nb", "Nb", "Nb", "Nb", "Nb", "Nb", "Nb", "Nb", "K", "K", "K", "K", "K", "K", "K", "K", "K", "K", "K", "O", "O", "O", "O", "O", "O", "O", "O", "O", "O", "O", "O", "O", "O", "O", "O", "O", "O", "O", "O", "O", "O", "O", "O", "O", "O", "O", "O", "O", "O", "O", "O", "O", "O", "O", "O", "O", "O", "O", "Ta", "Ta", "Ta", "Ta", "Ta", "Ta", "Ta", "Ta", "Ta", "Ta", "Ta", "Ta", "Ta", "K", "K", "K", "K", "K", "K", "K", "K", "K", "K", "K", "K", "K"], "cell": [[5.601, 0.0, 0.0], [0.0, 5.601, 0.0], [8e-06, 1.1e-05, 48.049566]], "positions": [[1.399725, 1.399789, 48.049535], [1.39972, 1.399782, 8.016167], [1.399723, 1.399786, 16.032365], [4.201228, 1.399725, 8.016234], [4.201231, 1.399729, 16.032432], [1.399782, 4.20129, 48.049531], [1.399777, 4.201283, 8.016163], [1.39978, 4.201287, 16.032361], [4.201286, 4.201226, 8.016229], [4.201289, 4.20123, 16.032427], [4.3e-05, 5.600994, 2.0014], [4.6e-05, 5.600998, 10.017598], [4.9e-05, 5.601002, 18.033796], [2.80047, 2.800487, 2.00487], [2.800473, 2.800491, 10.021068], [2.800476, 2.800495, 18.037266], [1.399841, 1.399918, 4.008131], [1.399844, 1.399922, 12.024329], [1.399847, 1.399926, 20.040527], [4.201085, 1.399828, 4.008063], [4.201088, 1.399832, 12.024261], [4.201091, 1.399836, 20.040459], [1.399918, 4.201176, 4.008135], [1.399921, 4.20118, 12.024333], [1.399924, 4.201184, 20.040531], [4.201162, 4.201086, 4.008067], [4.201165, 4.20109, 12.024265], [4.201168, 4.201094, 20.040463], [5.60096, 1e-05, 6.014798], [5.600963, 1.4e-05, 14.030996], [2.800532, 2.800517, 6.011328], [2.800535, 2.800521, 14.027526], [2.800538, 2.800525, 22.043724], [0.0, -0.0, -0.0], [3e-06, 4e-06, 8.016198], [6e-06, 8e-06, 16.032396], [2.800503, 2.800504, 8.016198], [2.800506, 2.800508, 16.032396], [1e-06, 2e-06, 4.008099], [4e-06, 6e-06, 12.024297], [7e-06, 1e-05, 20.040495], [2.800501, 2.800502, 4.008099], [2.800504, 2.800506, 12.024297], [2.800507, 2.80051, 20.040495], [2.800499, 5.600992, 2.007169], [2.800502, 5.600996, 10.023367], [2.800505, 5.601, 18.039565], [1.4e-05, 2.800501, 2.007179], [1.7e-05, 2.800505, 10.023377], [2e-05, 2.800509, 18.039575], [2.800504, 1.2e-05, 6.009029], [2.800507, 1.6e-05, 14.025227], [5.600989, 2.800503, 6.00902], [5.600992, 2.800507, 14.025218], [5.600995, 2.800511, 22.041416], [1.399731, 1.400781, 24.04421], [1.399731, 1.400781, 32.045755], [1.399731, 1.400781, 40.0473], [4.200231, 1.399741, 24.045652], [4.200231, 1.399741, 32.047197], [4.200231, 1.399741, 40.048742], [4.200223, 1.39973, 0.000721], [1.400785, 4.201281, 24.04421], [1.400785, 4.201281, 32.045755], [1.400785, 4.201281, 40.0473], [4.201285, 4.200241, 24.045652], [4.201285, 4.200241, 32.047197], [4.201285, 4.200241, 40.048742], [4.201277, 4.20023, 0.000721], [0.000938, 0.000122, 26.045317], [0.000938, 0.000122, 34.046862], [0.000938, 0.000122, 42.048407], [2.799578, 2.800622, 26.045317], [2.799578, 2.800622, 34.046862], [2.799578, 2.800622, 42.048407], [1.399731, 1.400781, 28.046424], [1.399731, 1.400781, 36.047969], [1.399731, 1.400781, 44.049514], [4.200231, 1.399741, 28.044983], [4.200231, 1.399741, 36.046528], [4.200231, 1.399741, 44.048073], [1.400785, 4.201281, 28.046424], [1.400785, 4.201281, 36.047969], [1.400785, 4.201281, 44.049514], [4.201285, 4.200241, 28.044983], [4.201285, 4.200241, 36.046528], [4.201285, 4.200241, 44.048073], [5.600078, 5.6009, 22.044545], [5.600078, 5.6009, 30.04609], [5.600078, 5.6009, 38.047635], [5.600078, 5.6009, 46.04918], [2.801438, 2.8004, 30.04609], [2.801438, 2.8004, 38.047635], [2.801438, 2.8004, 46.04918], [8e-06, 1.1e-05, 24.044931], [8e-06, 1.1e-05, 32.046476], [8e-06, 1.1e-05, 40.048021], [2.800508, 2.800511, 24.044931], [2.800508, 2.800511, 32.046476], [2.800508, 2.800511, 40.048021], [2.8005, 2.8005, 0.0], [8e-06, 1.1e-05, 28.045703], [8e-06, 1.1e-05, 36.047248], [8e-06, 1.1e-05, 44.048793], [2.800508, 2.800511, 28.045703], [2.800508, 2.800511, 36.047248], [2.800508, 2.800511, 44.048793], [2.800588, 1e-05, 26.045317], [2.800588, 1e-05, 34.046862], [2.800588, 1e-05, 42.048407], [5.600928, 2.80051, 26.045317], [5.600928, 2.80051, 34.046862], [5.600928, 2.80051, 42.048407], [2.800428, 1.2e-05, 22.044545], [2.800428, 1.2e-05, 30.04609], [2.800428, 1.2e-05, 38.047635], [2.800428, 1.2e-05, 46.04918], [8.8e-05, 2.800512, 30.04609], [8.8e-05, 2.800512, 38.047635], [8.8e-05, 2.800512, 46.04918]]}, "structure_after_relaxing_A": {"symbols": ["O", "O", "O", "O", "O", "O", "O", "O", "O", "O", "O", "O", "O", "O", "O", "O", "O", "O", "O", "O", "O", "O", "O", "O", "O", "O", "O", "O", "O", "O", "O", "O", "O", "Ta", "Ta", "Ta", "Nb", "Nb", "Nb", "Nb", "Nb", "Nb", "Nb", "Nb", "K", "K", "K", "K", "K", "K", "K", "K", "K", "K", "K", "O", "O", "O", "O", "O", "O", "O", "O", "O", "O", "O", "O", "O", "O", "O", "O", "O", "O", "O", "O", "O", "O", "O", "O", "O", "O", "O", "O", "O", "O", "O", "O", "O", "O", "O", "O", "O", "O", "O", "Ta", "Ta", "Ta", "Ta", "Ta", "Ta", "Ta", "Ta", "Ta", "Ta", "Ta", "Ta", "Ta", "K", "K", "K", "K", "K", "K", "K", "K", "K", "K", "K", "K", "K"], "cell": [[5.601, 0.0, 0.0], [0.0, 5.601, 0.0], [8e-06, 1.1e-05, 48.049566]], "positions": [[1.400295, 1.400398, 48.051302], [1.39972, 1.399782, 8.016167], [1.399831, 1.399754, 16.031984], [4.201228, 1.399725, 8.016234], [4.201127, 1.399756, 16.032024], [1.400467, 4.200585, 48.051299], [1.399777, 4.201283, 8.016163], [1.399853, 4.201064, 16.031986], [4.201286, 4.201226, 8.016229], [4.20113, 4.201021, 16.032038], [9.1e-05, 5.601002, 2.00264], [4.6e-05, 5.600998, 10.017598], [-4.2e-05, 5.600813, 18.032738], [2.800343, 2.800502, 2.001524], [2.800473, 2.800491, 10.021068], [2.800339, 2.800303, 18.037857], [1.399886, 1.399954, 4.009164], [1.399844, 1.399922, 12.024329], [1.399899, 1.39992, 20.039338], [4.201012, 1.39995, 4.00906], [4.201088, 1.399832, 12.024261], [4.200955, 1.399912, 20.039082], [1.399928, 4.20107, 4.009173], [1.399921, 4.20118, 12.024333], [1.39992, 4.200722, 20.03933], [4.20102, 4.201011, 4.009077], [4.201165, 4.20109, 12.024265], [4.200996, 4.200655, 20.039047], [5.600903, -1.8e-05, 6.015212], [5.600963, 1.4e-05, 14.030996], [2.800496, 2.80047, 6.010196], [2.800535, 2.800521, 14.027526], [2.800733, 2.80036, 22.046026], [0.000393, -5.2e-05, 0.002286], [3e-06, 4e-06, 8.016198], [-2.5e-05, -0.000107, 16.03196], [2.800503, 2.800504, 8.016198], [2.800475, 2.800394, 16.03243], [-4.8e-05, -1.1e-05, 4.008878], [4e-06, 6e-06, 12.024297], [-9.1e-05, -0.000193, 20.039022], [2.80044, 2.800488, 4.006354], [2.800504, 2.800506, 12.024297], [2.800494, 2.800314, 20.040708], [2.800585, 5.601023, 2.010856], [2.800502, 5.600996, 10.023367], [2.800435, 5.600837, 18.038585], [-4e-05, 2.800529, 2.010847], [1.7e-05, 2.800505, 10.023377], [-4e-05, 2.800337, 18.038553], [2.80047, -6e-06, 6.009607], [2.800507, 1.6e-05, 14.025227], [5.600965, 2.800493, 6.00961], [5.600992, 2.800507, 14.025218], [5.601116, 2.800383, 22.037002], [1.400077, 1.400315, 24.04363], [1.399731, 1.400781, 32.045755], [1.400021, 1.400504, 40.047827], [4.200398, 1.399839, 24.044075], [4.200231, 1.399741, 32.047197], [4.200578, 1.400025, 40.048678], [4.200465, 1.400026, 0.002083], [1.400567, 4.200966, 24.043644], [1.400785, 4.201281, 32.045755], [1.400553, 4.20102, 40.047813], [4.20091, 4.200451, 24.044092], [4.201285, 4.200241, 32.047197], [4.201031, 4.200523, 40.048703], [4.200811, 4.200426, 0.002075], [0.00041, -3.5e-05, 26.045475], [0.000938, 0.000122, 34.046862], [0.000541, 1.6e-05, 42.048944], [2.800066, 2.800467, 26.046098], [2.799578, 2.800622, 34.046862], [2.80007, 2.800505, 42.048567], [1.400031, 1.400536, 28.045884], [1.399731, 1.400781, 36.047969], [1.400043, 1.400537, 44.049904], [4.200583, 1.400062, 28.045185], [4.200231, 1.399741, 36.046528], [4.200522, 1.40004, 44.049293], [1.400543, 4.20105, 28.04586], [1.400785, 4.201281, 36.047969], [1.400527, 4.20102, 44.049899], [4.201053, 4.200551, 28.045197], [4.201285, 4.200241, 36.046528], [4.201032, 4.200534, 44.049303], [5.600766, 5.600843, 22.044695], [5.600405, 5.601071, 30.046145], [5.600078, 5.6009, 38.047635], [5.600661, 5.601012, 46.050352], [2.801113, 2.800567, 30.046291], [2.801438, 2.8004, 38.047635], [2.800856, 2.800514, 46.049457], [3.3e-05, -0.000108, 24.044801], [8e-06, 1.1e-05, 32.046476], [2.4e-05, -1e-06, 40.048272], [2.800461, 2.800399, 24.045991], [2.800508, 2.800511, 32.046476], [2.800552, 2.800498, 40.048094], [2.801016, 2.800447, -6.9e-05], [4e-05, 3.9e-05, 28.045736], [8e-06, 1.1e-05, 36.047248], [4.2e-05, 4e-05, 44.049733], [2.800548, 2.800539, 28.046094], [2.800508, 2.800511, 36.047248], [2.800527, 2.80054, 44.048938], [2.800584, -6.3e-05, 26.044687], [2.800588, 1e-05, 34.046862], [2.800604, -1.4e-05, 42.048888], [5.600949, 2.800435, 26.044648], [5.600928, 2.80051, 34.046862], [5.600998, 2.800488, 42.048889], [2.800558, -0.000154, 22.038317], [2.800488, 7.2e-05, 30.046033], [2.800428, 1.2e-05, 38.047635], [2.800549, 7.3e-05, 46.050592], [4.1e-05, 2.800575, 30.046036], [8.8e-05, 2.800512, 38.047635], [4.1e-05, 2.800572, 46.050601]]}}, "run_times": ["r²SCAN relaxation of a strained layer in the DFT code, 4 runs (20 atoms): 22 to 42 s each on 16 vCPUs (AMD EPYC, Intel Xeon).", "r²SCAN bands and permittivity of a strained layer in the DFT code, 2 runs (20 atoms): 56 to 68 s each on 16 vCPUs (AMD EPYC, Intel Xeon).", "r²SCAN, HSE06, dielectric-dependent hybrid and spin–orbit levels of a strained layer in the DFT code, 2 runs (20 atoms): 83 to 112 s each on 16 vCPUs (AMD EPYC, Intel Xeon).", "r²SCAN relaxation of the superlattice (120 atoms): 104 s on 16 vCPUs (AMD EPYC)."]}